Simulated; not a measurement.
{"formula": "Sc3Cu6Ga5", "space_group": "Immm", "property": "electric field gradients and quadrupole couplings", "method": {"name": "r²SCAN", "program": "dft", "known_error": "In our tests on 74 crystals, 83 quadrupole couplings of various elements lay typically 10% from the measured ones, and within 25% four times in five, though small ones can be far off."}, "notes": ["The gradients are for atoms at rest. Vzz is the tensor's principal value of largest size. A coupling is the size of eQVzz/h, for the isotope's tabulated quadrupole moment Q (Stone, IAEA, INDC(NDS)-0833, 2021). A site's number counts its element's sites in the structure's order."], "caution": "Some of these results are doubtful; see the notes after them.", "values": {"sites": {"Sc1": {"Vzz_1e21_V_per_m2": 2.77, "asymmetry": 0.96, "isotope": "45Sc", "quadrupole_coupling_size_MHz": 14.7, "highest_NQR_line_MHz": 2.84}, "Sc2": {"Vzz_1e21_V_per_m2": -1.3, "asymmetry": 0.92, "isotope": "45Sc", "quadrupole_coupling_size_MHz": 6.92, "highest_NQR_line_MHz": 1.35}, "Cu1": {"Vzz_1e21_V_per_m2": 2.57, "asymmetry": 0.02, "Vzz_axis": "along b", "isotope": "63Cu", "quadrupole_coupling_size_MHz": 13.7, "highest_NQR_line_MHz": 6.85}, "Cu2": {"Vzz_1e21_V_per_m2": -2.19, "asymmetry": 0.86, "Vzz_axis": "along a", "isotope": "63Cu", "quadrupole_coupling_size_MHz": 11.7, "highest_NQR_line_MHz": 6.51}, "Ga1": {"Vzz_1e21_V_per_m2": -2.07, "asymmetry": 0.11, "isotope": "69Ga", "quadrupole_coupling_size_MHz": 8.54, "highest_NQR_line_MHz": 4.28}, "Ga2": {"Vzz_1e21_V_per_m2": 5.99, "asymmetry": 0.41, "isotope": "69Ga", "quadrupole_coupling_size_MHz": 24.8, "highest_NQR_line_MHz": 12.7}}}, "structure": {"cell": {"a": 4.153, "b": 8.609, "c": 11.832}, "sites": [["Sc", "2a", 0, 0, 0], ["Sc", "4i", 0, 0, 0.2961], ["Cu", "4h", 0, 0.1738, 0.5], ["Cu", "8l", 0, 0.2781, 0.1287], ["Ga", "2d", 0.5, 0, 0.5], ["Ga", "8l", 0, 0.3547, 0.3381]], "relaxed_in": "r²SCAN", "starting_structure": "a calculated one from the Alexandria database"}, "ground_state": {"method": "r²SCAN", "program": "dft", "energy_above_hull_meV_per_atom": 3, "magnetic_order": "none"}, "notes_on_the_results": {"notes": ["At Cu2, a coarser mesh of k-points changes the gradient by 5%.", "By Löwdin's projections, Cu1's d orbitals hold 9.71 electrons, and dxy + dx²−y² − (dxz + dyz)/2 − dz² is 0.00, with z along the axis of Vzz; Cu2's d orbitals hold 9.70 electrons, and dxy + dx²−y² − (dxz + dyz)/2 − dz² is 0.00, with z along the axis of Vzz. These counts move charge from anions to cations, so they compare only between sites with like neighbours, and to about 0.03 electron. A positive imbalance makes Vzz more positive, but uneven p orbitals, which aren't counted, often outweigh it.", "At Sc1, Sc2, Ga1 and Ga2, a coarser mesh of k-points may change the gradient by up to a quarter, or by 0.04 × 10²¹ V/m² where it is small.", "Where the asymmetry is near 1, Vzz's sign and axis say little."]}, "run_times": {"this_property": ["r²SCAN single point with electric field gradients, 2 runs (14 atoms): 18 s (432 k-points) and 34 s (1,080 k-points) on 16 vCPUs (AMD EPYC).", "r²SCAN single point (14 atoms, 432 k-points): 24 s on 16 vCPUs (AMD EPYC).", "Together these used 20 vCPU-minutes."]}}